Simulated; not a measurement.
{"formula": "TiRh3", "space_group": "Pm-3m", "property": "relaxed structure and ground state", "method": {"name": "revPBE+D3", "program": "dft", "in_general": "The crystal is relaxed with density functional theory in a plane-wave PAW code, using revPBE+D3, with spin. That is revPBE, a GGA functional, with the D3(BJ) correction for dispersion forces. DFT starts from a learned potential's guess (PET-MAD or PET-OMat) where that lies near the starting structure, and from the starting structure too where the guess goes far. A few collinear magnetic orders are tried wherever a moment survives, and the relaxation keeps the starting symmetry unless such an order lowers it. All this is at 0 K, for perfectly ordered crystals, without zero-point energy, spin–orbit coupling or a Hubbard U."}, "values": {"volume_Å3_per_atom": 13.57, "density_g_per_cm3": 10.91, "formation_energy_eV_per_atom": -0.661, "band_gap_eV": 0.0, "magnetic_order": "none"}, "structure": {"cell": {"a": 3.786}, "sites": [["Ti", "1a", 0, 0, 0], ["Rh", "3c", 0, 0.5, 0.5]], "relaxed_in": "revPBE+D3", "starting_structure": "a measured one from the Crystallography Open Database", "before_relaxation": {"space_group": "Pm-3m", "cell": {"a": 3.822}, "sites": [["Ti", "1a", 0, 0, 0], ["Rh", "3c", 0, 0.5, 0.5]]}}, "measured": ["Measured at an unlisted temperature: a = 3.822 Å (Transactions of the American Institute of Mining, Metallurgical and Petroleum Engineers 215, 976, 1959; COD 1537861). The relaxed volume is 2.8% smaller."], "notes_on_the_results": {"notes": ["Relaxed TiRh₃: space group Pm-3m, 4 atoms in the primitive cell, 13.57 Å³ per atom, 10.91 g/cm³", "Neighbours: Ti has 12 Rh at 2.68 Å [cuboctahedron]. Rh has 4 Ti at 2.68 Å and 8 Rh at 2.68 Å [cuboctahedron]. The shortest Ti–Ti distance is 3.79 Å.", "Formation energy: −0.661 eV per atom, from ω-Ti (space group P6/mmm; revPBE+D3 puts this form 19 meV per atom lower than hcp Ti) and fcc Rh (space group Fm-3m).", "Magnetism: no moments. No lower state came from starting with parallel or opposed spins.", "Band gap (revPBE+D3): none, so it is a metal. The density of states at the Fermi level, averaged over about 0.1 eV, is 0.86 per eV per atom."]}, "run_times": {"this_calculation": ["revPBE+D3 single point, 11 runs: from 3 s (4 atoms, 256 k-points, spin-polarised) to 11 s (8 atoms, 432 k-points, spin-polarised, light settings) on 4 vCPUs (Intel Xeon), summing to 57 s.", "revPBE+D3 relaxation, 2 runs (4 atoms, 5 steps): 4 s (686 k-points) and 10 s (4,000 k-points) on 4 vCPUs (Intel Xeon).", "revPBE+D3 single point with band energies (4 atoms, 864 k-points, bands at 140 k-points): 7 s on 4 vCPUs (Intel Xeon).", "s-dftd3, D3 dispersion energies at several volumes (4 atoms): 1 s on 4 vCPUs (AMD EPYC).", "Together these used 5.3 vCPU-minutes."]}}